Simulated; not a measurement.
{"fragment": "Al(dmap)(CH3)2", "formula": "AlC7H18NO", "abbreviations": {"dmap": "1-dimethylamino-2-propoxide, C5H12NO"}, "face": "η₂-CuAl(001)", "about": "Part of a network of reactions for the thermal atomic layer deposition of CuAl on itself. The slab was cut from the crystal at rev-vdW-DF2's lattice (a = 12.064, b = 4.085, c = 6.914 Å), and is 11.3 Å thick, with its lowest 70% of atoms held and Al and Cu outermost. That cell is monoclinic, with β = 124.9°. In rev-vdW-DF2 it had the lowest surface energy of 43 endings of 6 low-index faces that aren't polar, each in its smallest cell, at chemical potentials midway between those of the film's equilibria with its two neighbouring solids. In rev-vdW-DF2's tests of this slab with Cl, CO and an adatom, a finer k-mesh than the energies' moved an energy of adsorption by up to 0.02 eV (1.6%), a wider cell (where the site was the same) by 0.01 eV (1.1%), and more held layers by 0.05 eV (3.6%), where the percentages are of those energies' mean size. The film is taken to be this form of the crystal, though it may grow in another, or be amorphous.", "method": "Plane-wave PAW DFT. rev-vdW-DF2 made the structures and vibrations, from starts that learned potentials proposed, and r²SCAN+rVV10, optB88-vdW and RPBE are single points on those structures. optB88-vdW is close kin to rev-vdW-DF2, so their agreement shows little, and RPBE has no dispersion, so it binds large fragments too weakly. A star marks what is adsorbed. Each fragment is alone in its cell on a clean face, where a film that grows is crowded and rough. Energies are electronic, with no zero-point energy unless they say so. The slab is Al72Cu66, with its lowest 96 atoms held, in a cell of 1.48 nm² by 30 Å, with a dipole correction. Its k-mesh is 2×2 shifted for structures and 3×3 shifted for energies, which are extrapolated from a Gaussian smearing of 0.2 eV. Each energy had a search for lower electronic states. rev-vdW-DF2's also tested for a magnet, and the other methods have spin only where it found one. Free molecules and solids were relaxed in rev-vdW-DF2 too, in cells and meshes of their own, and each method has one cutoff for them and the slab. Atoms count as bonded within 1.22 times the sum of their covalent radii plus 0.1 Å, and hollows of different stacking aren't told apart. Wavenumbers are with the slab held still, so by the reduced mass the stretch of a bond to one of its atoms is too low, by up to about half where that atom is much the lighter.", "search": "The learned potential PET-MAD relaxed 112 starts, which were made by docking it at random sites. It then tried 96 changes to the lowest. Another learned potential relaxed 144 more starts. DFT relaxed 5 of the proposed structures. Its state came from none of those searches' starts, but from a second search or a saddle's descent.", "known_errors": ["Against 9 binding energies of H, O and small molecules on Ru, Rh and Ir, derived from measurements, the mean absolute error was 0.33 eV (29% of the mean size) in rev-vdW-DF2, 0.49 (43%) in r²SCAN+rVV10, 0.33 (29%) in optB88-vdW and 0.29 (25%) in RPBE. In rev-vdW-DF2, all of them were too strong. RPBE's error is mostly that of NH₃ and two alkanes, which it binds too weakly or not at all. In rev-vdW-DF2, 7 differences between them of over 0.2 eV (0.61 on average) were 25% off, and 100% had the right sign. So rev-vdW-DF2 missed our pass mark (0.2 eV and 25%, with differences under 50% off and 85% right in sign). Trends between faces are barely tested. No measured case had a halogen, a precursor or a large ligand, or was on Mo or a compound.", "In all 26 whole reactions that were checked against tabulated enthalpies (of metal halides, carbonyls and RuO₄), all four methods put the way from the gaseous precursor to the film too far uphill, by a mean 1.6 to 1.9 eV a molecule (47% to 57% of the mean size). Their spread doesn't show this error, and how it's shared among the steps is unknown.", "A random 75 early fragments were searched again, about three times as hard and from another seed. In rev-vdW-DF2 that found a state over 0.1 eV lower (3% of a mean formation energy) in 6 of them, by at most 0.8 eV. The larger ones among them had had about 50 to 65 starts on PET-MAD, where later ones have 112."], "first_starts_that_became_something_else_on_PET-MAD": {"Al(dmap)(CH3)* + CH3*": 25}, "adsorption_energy_eV": {"reaction": "Al(dmap)(CH3)2(g) → Al(dmap)(CH3)2*", "rev-vdW-DF2": -1.91, "r²SCAN+rVV10": -2.15, "optB88-vdW": -1.99, "RPBE": -0.21, "range": "1.94 eV, 124% of their mean size (0.24 eV without RPBE)", "signs": "agree"}, "formation_energy_eV": {"reaction": "Al(solid) + 7 CH4(g) + H2O(g) + NH3(g) → Al(dmap)(CH3)2* + 7.5 H2(g)", "rev-vdW-DF2": 2.31, "r²SCAN+rVV10": 2.63, "optB88-vdW": 1.92, "RPBE": 5.6, "range": "3.68 eV, 118% of their mean size (0.71 eV without RPBE)", "signs": "agree"}, "desorption": {"about": "Whole, by detailed balance with an ideal gas, assuming that every collision sticks with no barrier, on 15 sites a nm². It may react sooner. The adsorbate's atoms vibrate harmonically on a rigid slab, with imaginary modes and those under 50 cm⁻¹ raised to that, which understates the entropy of what is loosely bound.", "°C": [200, 300, 400], "rev-vdW-DF2_zero_point_change_on_adsorbing_eV": 0.02, "free_energy_of_adsorption_at_10_Pa_eV": {"rev-vdW-DF2": [-0.37, -0.06, 0.25], "r²SCAN+rVV10": [-0.62, -0.31, 0.0], "optB88-vdW": [-0.45, -0.14, 0.17]}, "log10_rate_constant_per_s": {"rev-vdW-DF2": [-0.1, 3.2, 5.6], "r²SCAN+rVV10": [-2.8, 1.1, 3.8], "optB88-vdW": [-1.0, 2.5, 5.0], "range": [2.7, 2.1, 1.8]}, "unbound_at_this_structure_or_too_weakly_bound_for_a_rate_in": ["RPBE"]}, "in_rev-vdW-DF2": {"bonded": "Al to 2 Al and 1 Cu; C to 1 Al; O to 1 Al; N to 1 Al", "bonds_to_the_slab_Å": {"Al1–Cu(s)": [2.52], "Al1–Al(s)": [2.67, 3.12], "C6–Al(s)": [2.26], "O16–Al(s)": [1.91], "N20–Al(s)": [2.18]}, "own_bonds_Å": {"Al1–C2": 1.98, "Al1–C6": 2.12, "C10–C14": 1.52, "Al1–O16": 1.89, "C14–O16": 1.46, "C14–C17": 1.54, "C17–N20": 1.5, "N20–C21": 1.49, "N20–C25": 1.49}, "bader_charge_e": -0.55, "bader_charges_e": {"Al1": 2.09, "C2": -0.68, "C6": -0.89, "C10": 0.03, "C14": 0.45, "O16": -1.44, "C17": 0.27, "N20": -1.09, "C21": 0.28, "C25": 0.27}, "work_function_eV": {"clean": 4.1, "with_it": 3.18}, "d_band_centre_of_the_bonded_atoms_when_clean_eV": -3.42, "largest_move_of_a_slab_atom_Å": 0.29, "wavenumbers_cm-1": "74 80 87 99 125 132 135 142 162 167 175 180 200 216 234 241 253 280 299 316 339 409 413 425 450 465 511 539 567 601 650 656 675 816 841 889 910 968 998 1031 1076 1088 1113 1138 1167 1174 1189 1215 1266 1297 1346 1357 1373 1375 1381 1388 1396 1401 1410 1420 1426 1435 1437 1441 1447 1456 2802 2899 2904 2906 2918 2919 2944 2948 2953 2982 2990 3001 3003 3004 3013 3014 3025 3032", "poses_and_their_eV_above_it_on_the_structures_mesh": [["Al to 2 Al and 1 Cu; C to 1 Al; O to 1 Al; N to 1 Al", 0.0], ["Al to 2 Al and 1 Cu; C to 1 Al; O to 1 Al; N to 1 Al", 0.23], ["Al to 2 Al and 1 Cu; C to 1 Al; O to 1 Al; N to 1 Al", 0.31], ["O to 1 Al", 0.36], ["O to 1 Al", 0.38]], "structure_Å": "Al1 0.00 0.00 1.88; C2 -0.99 0.33 3.56; H3 -0.37 0.29 4.47; H4 -1.55 1.28 3.55; H5 -1.75 -0.47 3.65; C6 0.98 -1.84 2.28; H7 1.69 -1.25 2.90; H8 1.63 -2.63 1.86; H9 0.26 -2.35 2.94; C10 2.39 1.76 3.97; H11 3.26 1.12 3.79; H12 2.71 2.62 4.58; H13 1.64 1.20 4.54; C14 1.82 2.25 2.65; H15 2.62 2.81 2.11; O16 1.53 1.11 1.79; C17 0.61 3.19 2.78; H18 0.26 3.22 3.83; H19 -0.23 2.82 2.17; N20 0.85 4.61 2.35; C21 1.97 5.21 3.12; H22 2.91 4.71 2.87; H23 1.76 5.14 4.20; H24 2.06 6.27 2.83; C25 -0.39 5.37 2.68; H26 -1.25 4.90 2.19; H27 -0.28 6.40 2.32; H28 -0.55 5.37 3.77; Al(s) -1.11 1.94 -0.30; Al(s) 0.38 -1.95 0.11; Cu(s) -1.66 -0.41 0.03; Al(s) 2.54 1.05 0.17; Al(s) 1.29 4.85 0.22"}, "run_times": ["a search for a fragment's poses with the learned potential PET-MAD (166 atoms): 2,402 s on 16 vCPUs (Intel Xeon).", "relaxations with a learned potential, and not DFT (166 atoms): 41 s on one shared H100.", "rev-vdW-DF2 relaxation of a slab, 6 runs (138 to 166 atoms): 83 to 731 s each on 16 vCPUs (AMD EPYC, Intel Xeon).", "rev-vdW-DF2 single point on a slab, with a search for lower electronic states, 2 runs (138 atoms): 58 to 892 s each on 16 vCPUs (AMD EPYC, Intel Xeon).", "r²SCAN+rVV10 single point on a slab, with a search for lower electronic states, 2 runs (138 to 166 atoms): 311 to 1,156 s each on 16 vCPUs (AMD EPYC, Intel Xeon).", "optB88-vdW single point on a slab, with a search for lower electronic states, 2 runs (138 to 166 atoms): 156 to 238 s each on 16 vCPUs (Intel Xeon).", "RPBE single point on a slab, with a search for lower electronic states, 2 runs (138 to 166 atoms): 166 to 272 s each on 16 vCPUs (Intel Xeon).", "a run of the DFT code that needed more memory (166 atoms): 1,052 s on 16 vCPUs (AMD EPYC).", "rev-vdW-DF2 single point on a slab, with a search for lower electronic states (166 atoms): 341 s on 32 vCPUs (AMD EPYC).", "rev-vdW-DF2 force constants of an adsorbate by finite differences in the DFT code, 5 runs (166 atoms): 1,052 to 3,523 s each on 16 vCPUs (AMD EPYC, Intel Xeon)."]}